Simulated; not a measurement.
{"formula": "CdC4N2H4Cl2", "space_group": "C2/m", "property": "refractive index and optical absorption", "method": {"name": "r²SCAN+rVV10 by independent particles, moved to HSE06's gap, without excitons, local fields, phonons or spin–orbit coupling", "program": "dft", "known_error": "In our tests on 54 crystals with direct gaps over 1.2 eV, it missed the refractive index measured below the gap by 3% on average, while Abbe numbers were about a quarter too high, and absorption near the edge was often only half the measured."}, "notes": ["Local fields would lower the index and the absorption most for light polarised perpendicular to its layers. In our tests on four layered semiconductors, that index less the one within the layers was 0.2 to 0.6 too high, so a large birefringence may be half the real one, and a small one many times too small or of the wrong sign.", "The onsets share the error of HSE06's gap. In our tests on 150 semiconductors to which it gave 1 to 4 eV, HSE06 missed the measured gap by 0.3 eV on average, and was up to about 1 eV too narrow in ionic ones.", "Coordinates of k are in the reciprocal axes of the conventional cell.", "The remaining notes are on the crystal's structure and ground state.", "The gap in r²SCAN+rVV10 is typically 20 to 30% too narrow, by our tests."], "values": {"refractive_index_at_long_wavelengths": 1.81, "electronic_permittivity": 3.26, "refractive_index_at_589_nm": 1.85, "refractive_index_at_589_nm_by_polarisation": {"at 18° from c": 1.7, "along b": 1.86, "at 14° from a": 1.97}, "birefringence_at_long_wavelengths": 0.247, "birefringence_at_589_nm": 0.277, "abbe_number": 27, "onset_of_direct_absorption_at_1_per_μm_eV": 4.17, "onset_above_band_gap_eV": 0.33, "onset_of_direct_absorption_at_10_per_μm_eV": 4.3, "direct_absorption_at_589_nm_per_μm": 0, "efficiency_of_an_ideal_solar_cell_0.5_μm_thick_by_direct_absorption_percent": 0.0}, "structure": {"cell": {"a": 11.722, "b": 7.524, "c": 3.725, "beta": 94.37}, "sites": [["Cd", "2a", 0, 0, 0], ["C", "8j", 0.0912, 0.4078, 0.9104], ["N", "4g", 0, 0.3164, 0], ["H", "8j", 0.1647, 0.3332, 0.8348], ["Cl", "4i", 0.1578, 0, 0.537]], "relaxed_in": "r²SCAN+rVV10", "starting_structure": "a measured one from the Crystallography Open Database"}, "ground_state": {"method": "r²SCAN+rVV10", "program": "dft", "energy_above_hull_meV_per_atom": 196, "magnetic_order": "none"}, "notes_on_the_results": {"notes": ["Every transition is moved up by 1.05 eV, which makes the least direct gap 4.13 eV, as in HSE06. The band gap in HSE06 is 3.85 eV, and without phonons nothing is absorbed between the two.", "The transition across r²SCAN+rVV10's least direct gap, at the zone-boundary point k = (1, 0, −0.5), is weak: its Kane energy 2|p|²/m is 0.12 eV, as a mean over polarisations. The first transition at that point whose mean Kane energy is 1 eV or more lies 0.08 eV higher.", "Some polarisation reaches 1 per μm at 4.14 eV, and at 4.69 eV all of them do, a spread of 0.54 eV. The first polarisation lies at 32° from a and the last along b, 90° apart.", "Up to 11 eV, the mean ε₂, smoothed, has 6 peaks, of which the lowest in energy and the most prominent are 1.3 at 4.4 eV, 2.7 at 5.4 eV, 3.8 at 7.4 eV and 3.5 at 8.5 eV."]}, "run_times": {"this_property": ["HSE06 single point with band energies (13 atoms, 54 k-points, bands at 6 k-points): 14 s on 16 vCPUs (AMD EPYC).", "r²SCAN+rVV10 single point with independent-particle optics, 2 runs (13 atoms, 112 k-points): 14 s (1 k-point for the optics, 21 empty bands) and 2.5 min (37 empty bands) on 4 vCPUs (AMD EPYC).", "Together these used 15 vCPU-minutes."]}}